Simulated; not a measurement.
{"formula": "MgAg4P2", "space_group": "R-3m", "property": "band gap", "method": {"name": "HSE06, without phonons or spin–orbit coupling", "program": "dft", "known_error": "In our tests HSE06 closed several narrow gaps, of up to 0.3 eV, and an optical one of 0.75 eV. A zero can also be false where the real crystal has a lower symmetry."}, "caution": "The crystal's structure or ground state is in some doubt; see the notes after the results.", "values": {"band_gap_eV": 0.0}, "structure": {"cell": {"a": 4.448, "c": 21.526}, "sites": [["Mg", "3a", 0, 0, 0], ["Ag", "6c", 0, 0, 0.143], ["Ag", "6c", 0, 0, 0.4148], ["P", "6c", 0, 0, 0.265]], "relaxed_in": "r²SCAN", "starting_structure": "a guess, made by putting other elements into a structure that a learned potential had relaxed, and scaling its cell"}, "ground_state": {"method": "r²SCAN", "program": "dft", "energy_above_hull_meV_per_atom": 215, "band_gap_eV": 0.0, "magnetic_order": "none"}, "notes_on_the_results": {"notes": ["The valence and conduction bands overlap, by at least 0.11 eV.", "The remaining notes are on the crystal's structure and ground state.", "The crystal's relaxation moved far from the starting structure.", "The ground state's bands, in r²SCAN, touch or overlap only slightly, and that functional can close a real gap."]}, "run_times": {"this_property": ["HSE06 single point with band energies (7 atoms, 108 k-points, bands at 6 k-points): 29 s on 16 vCPUs (Intel Xeon)."]}}